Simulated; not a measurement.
{"about": "The threshold displacement energy is the least kinetic energy that one atom of a crystal has to be given for a defect to be left behind. It decides which ions and electrons damage the crystal in plasma etching, ion implantation and electron microscopy, and it depends strongly on the direction of the kick.", "case": "N, bonded to 3 B, in BN (hexagonal BN structure), kicked in one direction (about 3° off [1 0 −1 0], 57° from pointing at a bonded neighbour)", "series": ["Displacing N, bonded to 3 B, in BN (hexagonal BN structure), as the kick's direction (indexed in hexagonal axes) changes", "Displacing an atom X, bonded to 3 A, in crystals AX of the hexagonal BN structure, with the kick's direction fixed (about 3° off [1 0 −1 0], 57° from pointing at a bonded neighbour), as the crystal changes"], "method": "Born–Oppenheimer molecular dynamics in r²SCAN, in VASP (plane waves to 400 eV, the PAW files B_GW, N_GW_new, the Γ point alone, no spin, and Gaussian smearing of 0.1 eV), in a cell of 192 atoms at the lattice constants of r²SCAN+rVV10. One atom of the relaxed crystal is given the kick, and our own velocity Verlet integrator moves the atoms on VASP's forces. Friction on the half of the atoms that lie farthest from the kick stands in for the rest of the crystal. A trajectory ends once every atom is back on a site of its own element, though not necessarily its first one, or once the damage has stopped changing. What is left is then relaxed, and counts as damage if an atom is still out of place and the cell lies over 0.5 eV above the perfect one. The kick is raised in strides of 20%, or more while no atom gets far, and the first stride that leaves damage is halved. Where an atom first went over 1.8 bonds and came back, at under two thirds of the threshold, the kicks 9.5% on either side are tried too. This is the bulk crystal, in which the next layer stops an atom that would leave a monolayer.", "limits": "The nuclei are classical and start at rest, with no thermal or zero-point motion, which would blur the threshold. The electrons stay in their lowest state without spin, so excited states and doping play no part. The cell as a whole is neutral, though a vacancy and an interstitial in it can take opposite charges. Damage counts as lasting if it's still there at the end, however small the barrier to its healing, so much of it may not survive at room temperature. A stronger kick doesn't always leave more damage, and a narrow window of damage can be missed between the kicks that were tried, or below them.", "tests_of_the_method": "The cell's size, the friction and the rules for ending a trajectory were tested without DFT, on 180 thresholds in eight classical models of Si, diamond, SiC, GaN, CdTe, quartz and MgO, against longer runs in cells of about 4,000 atoms with no friction, and with the damage relaxed in both. Of the thresholds for any damage, 60% were the same and 86% within 20%, but 8% differed by over a factor of 1.5, and those for a vacancy and an interstitial did about as well. In the same models a search in steps of 9.5% found a lower window of damage in a tenth of the cases, a median 30% lower. The PAW files' errors at short range are from two free atoms' energy in r²SCAN, in VASP at 400 eV, less that with all electrons, in PySCF. Of 24 relaxed vacancy–interstitial pairs that were drawn at random (in Al2O3, AlN, GaAs, Ge, MgO, Si3N4, SiC, SiGe, SiO2), and run for 0.5 ps at about 250 K, 24 lasted. ", "lab_check": "In crystals of this sort these thresholds haven't been checked against measurements. In oxides, the same method's least thresholds for O came out 60% and 72% under two measured ones.", "crystal_in_r²SCAN": {"name": "BN (hexagonal BN structure)", "axes_in_which_directions_are_indexed_Å": {"a": [2.498, 0.0, 0.0], "b": [-1.249, 2.164, 0.0], "c": [0.0, 0.0, 6.498]}, "volume_per_atom_Å³": 8.78, "masses_Da": {"B": 10.81, "N": 14.01}, "shortest_distance_between_the_supercell's_images_Å": 13.0, "the_struck_atom's_bonds_Å": {"B": [1.44, 1.44, 1.44]}, "note": "The cell, and so its axes and volume, are r²SCAN+rVV10's.", "the_struck_atom's_Bader_charge": -2.21, "mean_Bader_charges": {"B": 2.21, "N": -2.22}}, "direction": {"name": "about 3° off [1 0 −1 0], 57° from pointing at a bonded neighbour", "unit_vector": [0.887, 0.46, 0.027], "atoms_near_its_line": [{"element": "B", "ahead_Å": 0.66, "aside_Å": 1.28}, {"element": "B", "ahead_Å": 0.78, "aside_Å": 1.22}, {"element": "N", "ahead_Å": 2.1, "aside_Å": 1.35}, {"element": "N", "ahead_Å": 2.22, "aside_Å": 1.15}, {"element": "B", "ahead_Å": 2.88, "aside_Å": 0.15}, {"element": "N", "ahead_Å": 4.32, "aside_Å": 0.23}]}, "threshold_displacement_energy_in_r²SCAN": {"for_any_lasting_damage": {"eV": 31.1, "between_eV": [29.7, 32.6]}, "for_a_vacancy_and_an_interstitial": {"eV": 31.1, "between_eV": [29.7, 32.6]}, "about": "Each is the middle of the two kicks that it lies between. The second needs an empty site: one that is left over when as many sites as possible are each given an atom of their own, within 0.8 of their shortest bond, or 0.65 for an atom of another element that has a nearer site. The second is usually sought up to three times the first, or 153 eV. The first also counts switched bonds and swapped atoms, if they cost over 0.5 eV. Either counts damage among any of the crystal's elements, and not only the struck one."}, "kicks_tried_in_r²SCAN": [{"kick_eV": 11.9, "outcome": "no damage: the crystal healed", "farthest_move_of_the_struck_atom_Å": 0.94, "most_kinetic_energy_of_another_atom_eV": 2.2, "fs": 47, "steps": 32, "drift_in_energy_as_percent_of_the_kick": 0.3}, {"kick_eV": 14.3, "outcome": "no damage: the crystal healed", "farthest_move_of_the_struck_atom_Å": 1.06, "most_kinetic_energy_of_another_atom_eV": 2.3, "fs": 49, "steps": 35, "drift_in_energy_as_percent_of_the_kick": -0.2}, {"kick_eV": 17.2, "outcome": "no damage: the crystal healed", "farthest_move_of_the_struck_atom_Å": 1.2, "most_kinetic_energy_of_another_atom_eV": 2.2, "fs": 42, "steps": 33, "drift_in_energy_as_percent_of_the_kick": -0.2}, {"kick_eV": 20.6, "outcome": "no damage: the crystal healed", "farthest_move_of_the_struck_atom_Å": 1.35, "most_kinetic_energy_of_another_atom_eV": 1.8, "fs": 45, "steps": 36, "drift_in_energy_as_percent_of_the_kick": -0.2}, {"kick_eV": 24.8, "outcome": "no damage: the crystal healed", "farthest_move_of_the_struck_atom_Å": 1.52, "most_kinetic_energy_of_another_atom_eV": 2.9, "fs": 44, "steps": 36, "drift_in_energy_as_percent_of_the_kick": 0.3}, {"kick_eV": 29.7, "outcome": "no damage: the crystal healed", "farthest_move_of_the_struck_atom_Å": 1.75, "most_kinetic_energy_of_another_atom_eV": 3.2, "fs": 99, "steps": 64, "drift_in_energy_as_percent_of_the_kick": 0.0}, {"kick_eV": 32.6, "outcome": "damage (empty sites: 1 N; atoms between sites or sharing one: 2 N)", "farthest_move_of_the_struck_atom_Å": 2.81, "most_kinetic_energy_of_another_atom_eV": 2.5, "stored_energy_eV": 10.12, "fs": 204, "steps": 99, "drift_in_energy_as_percent_of_the_kick": -0.4}, {"kick_eV": 35.7, "outcome": "damage (empty sites: 1 N; atoms between sites or sharing one: 1 N; atoms that are shifted, but keep their neighbours: 1 B)", "farthest_move_of_the_struck_atom_Å": 2.83, "most_kinetic_energy_of_another_atom_eV": 3.5, "stored_energy_eV": 9.32, "fs": 294, "steps": 138, "drift_in_energy_as_percent_of_the_kick": -0.3}], "course_of_the_weakest_damaging_kick_in_r²SCAN": {"kick_eV": 32.6, "columns": ["fs", "the struck atom's distance from its site, Å", "its kinetic energy, eV", "the cell's potential energy, eV"], "rows": [[2.66, 0.55, 27.16, 5.38], [3.75, 0.75, 23.77, 8.53], [5.5, 1.05, 18.3, 13.38], [8.15, 1.41, 9.84, 20.31], [11.54, 1.72, 3.53, 23.43], [18.65, 1.99, 2.89, 19.85], [27.13, 2.33, 1.67, 24.46], [38.39, 2.71, 0.43, 23.43], [58.36, 2.77, 0.6, 20.22], [88.23, 2.63, 0.66, 18.48], [131.4, 2.6, 0.04, 16.93], [195.87, 2.62, 0.12, 14.81]], "highest_potential_energy": {"eV": 24.93, "as_percent_of_the_kick": 76, "fs": 28.9, "the_struck_atom's_distance_from_its_site_Å": 2.41}, "most_kinetic_energy_of_another_atom": {"element": "B", "eV": 2.49, "fs": 20.4}, "closest_approaches_Å": {"B–B": 1.78, "B–N": 1.18, "N–N": 1.35}, "error_of_the_PAW_files_for_two_free_atoms_that_close_as_percent_of_the_kick": {"B–N": -0.1, "N–N": 0.1}}, "what_it_leaves_in_r²SCAN": {"kick_eV": 32.6, "the_struck_atom_ends": "sharing a site of N with an atom of N, 2.6 Å from its start", "empty_sites": [{"element": "N", "from_the_struck_atom's_site_Å": 0.0}], "atoms_out_of_place": 2, "those_atoms": [{"atom": "the struck N (number 2)", "moved_Å": 2.58, "nearest_site": "N", "from_that_site_Å": 0.81, "from_the_nearest_empty_site_or_its_periodic_image_Å": 2.58, "shares_that_site_with_number": 34, "neighbours_Å": [["B", 1.52], ["B", 1.58], ["N", 1.61], ["B", 1.63]]}, {"atom": "another N (number 34)", "moved_Å": 0.81, "nearest_site": "N", "from_that_site_Å": 0.81, "from_the_nearest_empty_site_or_its_periodic_image_Å": 2.59, "shares_that_site_with_number": 2, "neighbours_Å": [["B", 1.52], ["B", 1.58], ["N", 1.61], ["B", 1.62]]}], "atoms_that_took_a_like_atom's_site": 0, "stored_energy_eV": 10.12, "stored_as_percent_of_the_kick": 31}, "energies_by_method": {"about": "Single points in VASP, without spin, on the r²SCAN structures from the kick of 32.6 eV, each less the perfect cell's energy in the same method. They show how far the methods agree on the energies behind the threshold, and aren't thresholds themselves.", "potential_energy_of_its_highest_frame": {"r²SCAN": {"eV": 24.93}, "PBEsol": {"eV": 23.95, "percent_over_r²SCAN": -4.0}, "RPBE": {"eV": 24.44, "percent_over_r²SCAN": -2.0}, "HSE06": {"eV": 24.91, "percent_over_r²SCAN": -0.1}, "with_other_settings": {"r²SCAN on four k-points": {"eV": 24.95, "percent_over_r²SCAN": 0.1}, "r²SCAN at 900 eV, with the PAW files B_h_GW, N_h_GW": {"eV": 25.01, "percent_over_r²SCAN": 0.3}}, "the_methods_agree_on_its_sign": true}, "energy_stored_in_the_relaxed_damage": {"r²SCAN": {"eV": 10.12}, "PBEsol": {"eV": 9.43, "percent_over_r²SCAN": -6.8}, "RPBE": {"eV": 9.46, "percent_over_r²SCAN": -6.5}, "HSE06": {"eV": 10.32, "percent_over_r²SCAN": 1.9}, "with_other_settings": {"r²SCAN on four k-points": {"eV": 10.16, "percent_over_r²SCAN": 0.4}, "r²SCAN at 900 eV, with the PAW files B_h_GW, N_h_GW": {"eV": 10.15, "percent_over_r²SCAN": 0.3}}, "the_methods_agree_on_its_sign": true}, "spin": "In r²SCAN, a start from parallel moments on the atoms around the damage finds no lower state with spin."}, "projectiles_from_r²SCAN's_threshold_for_any_damage": {"about": "The least energy with which each could hand a free atom of this element 31.1 eV, in one head-on collision. These aren't a real ion's thresholds: it loses energy on its way in and pushes on several atoms at once, but in a compound can hand on more by way of another element's atom.", "ions_eV": {"H": 124.0, "He": 45.0, "B": 31.6, "F": 31.8, "Ar": 40.5, "As": 58.6, "Xe": 89.3}, "electron_keV": 170.0}, "structures": {"about": "Lengths are in Å, positions are Cartesian, and atoms are counted from 0.", "primitive_cell": {"symbols": ["B", "B", "N", "N"], "cell": [[2.4985, 0.0, 0.0], [-1.2492, 2.1637, 0.0], [0.0, 0.0, 6.4979]], "positions": [[0.0, 1.4425, 1.6245], [1.2492, 0.7212, 4.8734], [0.0, 1.4425, 4.8734], [1.2492, 0.7212, 1.6245]]}, "struck_atom_of_the_primitive_cell": 2, "supercell_in_primitive_vectors": [[0, 0, 2], [5, 4, 1], [-1, 4, 1]], "struck_atom_of_the_supercell": {"number": 2, "starts_at": [0.0, 1.442, 4.873]}, "supercell_after_the_kick_of_32.6_eV": {"symbols": ["B", "B", "N", "N", "B", "B", "N", "N", "B", "B", "N", "N", "B", "B", "N", "N", "B", "B", "N", "N", "B", "B", "N", "N", "B", "B", "N", "N", "B", "B", "N", "N", "B", "B", "N", "N", "B", "B", "N", "N", "B", "B", "N", "N", "B", "B", "N", "N", "B", "B", "N", "N", "B", "B", "N", "N", "B", "B", "N", "N", "B", "B", "N", "N", "B", "B", "N", "N", "B", "B", "N", "N", "B", "B", "N", "N", "B", "B", "N", "N", "B", "B", "N", "N", "B", "B", "N", "N", "B", "B", "N", "N", "B", "B", "N", "N", "B", "B", "N", "N", "B", "B", "N", "N", "B", "B", "N", "N", "B", "B", "N", "N", "B", "B", "N", "N", "B", "B", "N", "N", "B", "B", "N", "N", "B", "B", "N", "N", "B", "B", "N", "N", "B", "B", "N", "N", "B", "B", "N", "N", "B", "B", "N", "N", "B", "B", "N", "N", "B", "B", "N", "N", "B", "B", "N", "N", "B", "B", "N", "N", "B", "B", "N", "N", "B", "B", "N", "N", "B", "B", "N", "N", "B", "B", "N", "N", "B", "B", "N", "N", "B", "B", "N", "N", "B", "B", "N", "N", "B", "B", "N", "N"], "cell": [[0.0, 0.0, 12.9958], [7.4954, 8.6549, 6.4979], [-7.4954, 8.6549, 6.4979]], "positions": [[0.0, 1.44, 1.54], [1.38, 0.8, 4.88], [2.45, 1.5, 5.68], [1.25, 0.72, 1.5], [0.0, 1.44, 8.2], [1.24, 0.78, 11.37], [-0.01, 1.5, 11.37], [1.25, 0.72, 8.24], [-1.25, 3.6, 8.14], [-0.01, 2.95, 11.37], [-1.26, 3.67, 11.37], [0.0, 2.88, 8.18], [-1.25, 3.6, 14.59], [-0.04, 2.89, 17.87], [-1.26, 3.63, 17.87], [0.0, 2.88, 14.56], [-2.5, 5.77, 8.1], [-1.26, 5.11, 11.37], [-2.51, 5.83, 11.37], [-1.25, 5.05, 8.12], [-2.5, 5.77, 14.63], [-1.26, 5.09, 17.87], [-2.51, 5.82, 17.87], [-1.25, 5.05, 14.61], [-3.75, 7.93, 8.05], [-2.52, 7.28, 11.37], [-3.77, 7.99, 11.37], [-2.5, 7.21, 8.07], [-3.75, 7.93, 14.69], [-2.51, 7.27, 17.87], [-3.75, 7.99, 17.87], [-2.5, 7.21, 14.66], [-4.99, 10.1, 8.0], [-3.82, 9.46, 11.37], [-5.04, 10.16, 10.57], [-3.74, 9.37, 8.0], [-4.99, 10.1, 14.74], [-3.75, 9.44, 17.87], [-5.0, 10.16, 17.87], [-3.75, 9.37, 14.74], [1.25, 3.6, 8.2], [2.5, 2.95, 11.37], [1.24, 3.67, 11.37], [2.5, 2.89, 8.25], [1.25, 3.6, 14.54], [2.48, 2.87, 17.88], [1.19, 3.59, 17.88], [2.5, 2.89, 14.49], [0.0, 5.77, 8.13], [1.24, 5.11, 11.37], [-0.01, 5.83, 11.37], [1.25, 5.05, 8.16], [0.0, 5.77, 14.6], [1.22, 5.06, 17.88], [-0.01, 5.8, 17.88], [1.25, 5.05, 14.57], [-1.25, 7.93, 8.09], [-0.01, 7.28, 11.37], [-1.26, 8.0, 11.37], [0.0, 7.21, 8.11], [-1.25, 7.93, 14.64], [-0.01, 7.26, 17.88], [-1.26, 7.98, 17.87], [0.0, 7.21, 14.62], [-2.5, 10.09, 8.05], [-1.28, 9.44, 11.37], [-2.52, 10.16, 11.37], [-1.25, 9.37, 8.08], [-2.5, 10.09, 14.69], [-1.26, 9.43, 17.87], [-2.5, 10.16, 17.87], [-1.25, 9.37, 14.66], [-3.75, 12.26, 14.69], [-2.5, 11.61, 17.87], [-3.75, 12.33, 17.87], [-2.5, 11.54, 14.68], [-3.75, 12.26, 21.04], [-2.51, 11.6, 24.38], [-3.76, 12.3, 24.38], [-2.5, 11.54, 21.05], [2.5, 5.77, 8.15], [3.75, 5.13, 11.37], [2.5, 5.84, 11.37], [3.75, 5.05, 8.16], [2.5, 5.77, 14.58], [3.73, 5.08, 17.88], [2.47, 5.79, 17.88], [3.75, 5.05, 14.57], [1.25, 7.93, 8.12], [2.5, 7.28, 11.37], [1.25, 8.0, 11.37], [2.5, 7.21, 8.13], [1.25, 7.93, 14.61], [2.48, 7.24, 17.88], [1.23, 7.98, 17.88], [2.5, 7.21, 14.6], [0.0, 10.09, 8.1], [1.24, 9.44, 11.37], [-0.01, 10.16, 11.38], [1.25, 9.37, 8.11], [0.0, 10.09, 14.63], [1.24, 9.43, 17.87], [-0.01, 10.15, 17.87], [1.25, 9.37, 14.62], [-1.25, 12.26, 14.64], [-0.01, 11.6, 17.87], [-1.25, 12.33, 17.86], [0.0, 11.54, 14.63], [-1.25, 12.26, 21.09], [-0.02, 11.6, 24.38], [-1.26, 12.32, 24.38], [0.0, 11.54, 21.1], [-2.5, 14.42, 14.63], [-1.25, 13.78, 17.86], [-2.49, 14.52, 17.87], [-1.25, 13.7, 14.63], [-2.5, 14.42, 21.1], [-1.26, 13.76, 24.38], [-2.52, 14.47, 24.38], [-1.25, 13.7, 21.1], [3.75, 7.93, 8.12], [5.01, 7.31, 11.37], [3.76, 8.01, 11.37], [5.0, 7.21, 8.12], [3.75, 7.93, 14.61], [4.98, 7.26, 17.88], [3.73, 7.98, 17.88], [5.0, 7.21, 14.62], [2.5, 10.09, 8.12], [3.75, 9.44, 11.37], [2.5, 10.16, 11.37], [3.75, 9.37, 8.12], [2.5, 10.09, 14.62], [3.73, 9.42, 17.88], [2.49, 10.15, 17.87], [3.75, 9.37, 14.62], [1.25, 12.26, 14.61], [2.49, 11.6, 17.87], [1.24, 12.32, 17.87], [2.5, 11.54, 14.61], [1.25, 12.26, 21.11], [2.48, 11.6, 24.37], [1.24, 12.32, 24.38], [2.5, 11.54, 21.12], [0.0, 14.42, 14.6], [1.24, 13.77, 17.86], [0.0, 14.5, 17.86], [1.25, 13.7, 14.6], [0.0, 14.42, 21.13], [1.24, 13.76, 24.37], [-0.01, 14.48, 24.37], [1.25, 13.7, 21.13], [-1.25, 16.58, 14.59], [0.02, 15.95, 17.86], [-1.21, 16.72, 17.86], [0.0, 15.86, 14.58], [-1.25, 16.59, 21.14], [-0.01, 15.93, 24.37], [-1.26, 16.64, 24.37], [0.0, 15.86, 21.15], [5.0, 10.09, 8.1], [6.27, 9.49, 11.37], [5.02, 10.17, 11.37], [6.25, 9.37, 8.08], [5.0, 10.09, 14.63], [6.23, 9.43, 17.87], [4.98, 10.15, 17.87], [6.25, 9.37, 14.65], [3.75, 12.26, 14.61], [4.99, 11.6, 17.87], [3.74, 12.32, 17.87], [5.0, 11.54, 14.62], [3.75, 12.26, 21.12], [4.97, 11.61, 24.37], [3.73, 12.32, 24.37], [5.0, 11.54, 21.1], [2.5, 14.42, 14.59], [3.74, 13.76, 17.86], [2.49, 14.48, 17.86], [3.75, 13.7, 14.6], [2.5, 14.42, 21.14], [3.73, 13.77, 24.37], [2.49, 14.48, 24.37], [3.75, 13.7, 21.13], [1.25, 16.59, 14.54], [2.49, 15.93, 17.86], [1.24, 16.67, 17.87], [2.5, 15.87, 14.56], [1.25, 16.59, 21.19], [2.49, 15.93, 24.37], [1.24, 16.65, 24.37], [2.5, 15.87, 21.17]]}}, "run_times": ["r²SCAN+rVV10 relaxation of the crystal's own cell in VASP (4 atoms): 203 s on 16 vCPUs (Intel Xeon).", "r²SCAN relaxation in VASP (192 atoms): 272 s on 32 vCPUs (Intel Xeon).", "a leg of a r²SCAN trajectory in VASP, 9 runs (192 atoms): 466 to 3,635 s each on 32 vCPUs (AMD EPYC, Intel Xeon).", "r²SCAN relaxation after a trajectory, in VASP, 2 runs (192 atoms): 413 to 562 s each on 32 vCPUs (AMD EPYC, Intel Xeon).", "single points in VASP (r²SCAN, PBEsol, RPBE), 3 runs (192 atoms): 141 to 160 s each on 32 vCPUs (AMD EPYC, Intel Xeon).", "single point in VASP (r²SCAN), 7 runs (192 atoms): 199 to 555 s each on 32 vCPUs (AMD EPYC, Intel Xeon).", "single points in VASP (r²SCAN, HSE06), 3 runs (192 atoms): 625 to 825 s each on 32 vCPUs (AMD EPYC, Intel Xeon).", "r²SCAN single point in VASP, with Bader's charges by critic2 (192 atoms): 228 s on 32 vCPUs (AMD EPYC)."]}